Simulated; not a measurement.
{"film": "amorphous SiO₂", "gas": "NH₃", "method": "Plane-wave PAW DFT in VASP 6.6.1, at Γ, in fixed periodic cells with one neutral molecule or atom of the gas. The learned potential PET-MAD-S 1.6, with D3, proposed the sites and paths, and chose the optimiser's steps. Any structure here was then relaxed on r²SCAN+rVV10's own forces, with a cutoff of 400 eV and VASP's standard PAW datasets for most non-metals. Those settings also gave the vibrations, and leave multiple bonds such as N₂'s about 1% too long. Energies are single points at those structures, with more accurate datasets and a cutoff of 600 eV, in r²SCAN+rVV10, rev-vdW-DF2, PBE0-D3(BJ) and r²SCAN. The last lacks long-range dispersion, and any of them may prefer another site or path than the first's. Spin is assumed to be absent. Energies have no zero-point or thermal term, unless they say so.", "cells": "The film is modelled by 6 periodic cells, with no surface, which were chosen from 12 for a low energy, a wide gap and few dangling bonds. First the learned potential PET-MAD-S 1.6 quenched them from the melt at a median of about 80 K/ps, with springs to keep hot anions from pairing. r²SCAN, in an earlier build of our DFT code, then aged each by keeping whichever of over 100 local disturbances lowered it, and r²SCAN+rVV10 relaxed it to zero stress. This case tried 5 of them, with their atoms relaxed again in VASP.", "check_against_measurements": "This case has no verdict of its own. r²SCAN+rVV10's medians, with zero-point energy, were compared with measurements by marks that were set beforehand. For He, Ne, H₂, O₂, Ar and N₂ in plain, melt-quenched amorphous SiO₂ they're 0.07 eV from silica glass's heats of solution on average, and five bind too strongly. That passes the mark of 0.1 eV, but is 64% of their mean size, so it shows little more than that they're small. SiO₂ of ordinary density that was built by bond switching does the same.", "known_errors": "These are in r²SCAN+rVV10, with percentages of the values' mean size. A case's cells scatter by 0.12 eV (33%) on average, as a standard deviation, so a median of five is itself rough. In cells of 22 films, nearly all of light elements, eight k-points, relaxing at the final settings, or single points in a second code (our DFT code) each moved the value by at most 0.006 eV (under 2%) on average, as did eight copies of the cell with one molecule, in the learned potential. A harder search from another seed found a site more than 0.05 eV lower in 1 of 30 cells, by 0.38 eV (57% of that one).", "film_alone": {"atoms_in_a_cell": {"O": 72, "Si": 36}, "density_g_per_cm3": 2.27, "median_gap_at_Γ_eV": {"r²SCAN+rVV10": 6.23, "rev-vdW-DF2": 5.43, "PBE0-D3(BJ)": 8.24, "r²SCAN": 6.36}}, "definitions": "A cell's energy of solution is that of moving one molecule or atom from the vacuum to the lowest site found in that cell, and is negative where it binds. The gas has to stay whole, with no new covalent bond, though it may bind to a metal's ion, and H₂O, NH₃, HF and H₂ to any cation. The potential relaxed it from dozens of starts in each cell, and r²SCAN+rVV10 from the lowest few of those. A real film also has rare sites that cells so small lack, which could hold the first of a gas more tightly. The gas's vibrations are harmonic, with the film held. One whose force constant is negative or under 0.05 eV/Å² is listed as soft, and is raised to that wherever it's used. The film's strain energy is that of its atoms as they stand, with the gas taken away, minus the relaxed film's. Two of the film's atoms count as bonded up to 0.33 Å beyond their covalent radii's sum, but not a metal to a metal, Si or Ge, nor two cations that only share an edge. A bond is listed as broken or made only if their distance also changes by more than 0.5 Å.", "cells_with_a_value": 5, "free_gas_in_r²SCAN+rVV10": {"bonds_Å": [1.017, 1.017, 1.018], "wavenumbers_per_cm": [1030, 1650, 1650, 3460, 3580, 3580]}, "median_energy_of_solution_eV": {"r²SCAN+rVV10": -0.74, "rev-vdW-DF2": -0.74, "PBE0-D3(BJ)": -0.72, "r²SCAN": -0.52}, "methods_with_dispersion_agree": {"on_the_sign": true, "spread_eV": 0.02, "as_a_percent_of_r²SCAN+rVV10's": 3}, "r²SCAN+rVV10's_median_with_the_gas's_zero-point_energy_eV": -0.58, "by_cell": {"cell 1": {"energy_above_the_free_gas_eV": {"r²SCAN+rVV10": -0.74, "rev-vdW-DF2": -0.75, "PBE0-D3(BJ)": -0.74, "r²SCAN": -0.52}, "r²SCAN+rVV10": {"zero-point_energy_above_the_free_gas's_eV": 0.16, "gas's_wavenumbers_per_cm": [180, 240, 250, 360, 740, 790, 1290, 1620, 1640, 3400, 3510, 3530], "gas's_bonds_Å": [1.022, 1.022, 1.023], "nearest_contacts_Å": "N···Si 2.03, H···O 2.18, N···O 2.45, N···O 2.49, N···O 2.53, H···O 2.69", "gas's_Bader_charge": 0.06, "from_its_centre_to_the_untouched_film's_nearest_atom_Å": 2.28, "film's_largest_move_Å": "Si 0.27", "film's_strain_energy_eV": 1.12, "film's_bonds_changed": "none", "gas's_atoms_from_its_centre_Å": "N -0.02 0.04 0.05; H -0.30 -0.92 0.24; H -0.46 0.30 -0.83; H 1.00 0.05 -0.08", "film's_atoms_within_4_Å_of_that_centre": "Si -0.61 1.29 1.54; O -2.06 0.52 1.31; O 0.72 0.71 2.33; O -0.23 2.52 0.49; O 3.15 -0.25 -0.07; O -2.20 -2.65 -0.56; O -1.94 -1.34 -2.83; O -1.23 2.17 2.87; O -1.98 1.27 -3.00; O 2.60 -2.68 -0.83; O -2.21 -2.42 2.06; Si -3.63 0.84 1.28; Si 3.49 -1.83 0.23; O 3.02 0.68 -2.51"}}, "cell 2": {"energy_above_the_free_gas_eV": {"r²SCAN+rVV10": -0.56, "rev-vdW-DF2": -0.53, "PBE0-D3(BJ)": -0.5, "r²SCAN": -0.29}, "r²SCAN+rVV10": {"zero-point_energy_above_the_free_gas's_eV": 0.18, "gas's_wavenumbers_per_cm": [250, 280, 320, 390, 760, 780, 1310, 1620, 1650, 3400, 3500, 3540], "gas's_bonds_Å": [1.02, 1.02, 1.023], "nearest_contacts_Å": "H···O 1.88, N···Si 2.02, H···O 2.18, H···O 2.36, H···O 2.42, N···O 2.44", "gas's_Bader_charge": 0.04, "from_its_centre_to_the_untouched_film's_nearest_atom_Å": 2.29, "film's_largest_move_Å": "Si 0.30", "film's_strain_energy_eV": 1.26, "film's_bonds_changed": "none", "gas's_atoms_from_its_centre_Å": "N -0.06 0.01 0.02; H 0.04 0.20 -0.98; H 0.64 0.58 0.51; H 0.18 -0.97 0.17", "film's_atoms_within_4_Å_of_that_centre": "Si -1.94 0.32 0.69; O -1.37 -0.52 2.01; O -2.43 -0.54 -0.63; O -1.70 1.93 0.46; O 1.69 1.97 1.20; O -1.08 -2.72 -0.11; O 0.68 2.65 -1.20; O 0.86 -2.80 1.60; O -0.24 1.07 -3.15; Si -2.48 -2.14 -0.68; Si 1.37 3.21 0.16; O 1.82 -0.39 -2.97; O 1.99 -2.48 -1.52; Si -0.33 2.55 -2.49; O -3.53 0.49 1.29; Si -0.12 -3.73 0.67; Si 0.47 -0.21 -3.85; Si 2.89 -1.34 -2.24; Si 2.39 1.64 2.65; Si -2.44 3.06 -0.44; O 3.74 -0.53 -1.12; O -1.80 2.93 -1.94; O -0.63 -1.37 -3.66"}}, "cell 3": {"energy_above_the_free_gas_eV": {"r²SCAN+rVV10": -0.64, "rev-vdW-DF2": -0.6, "PBE0-D3(BJ)": -0.63, "r²SCAN": -0.41}, "r²SCAN+rVV10": {"zero-point_energy_above_the_free_gas's_eV": 0.16, "gas's_wavenumbers_per_cm": [170, 220, 280, 380, 740, 790, 1300, 1630, 1630, 3410, 3510, 3520], "gas's_bonds_Å": [1.021, 1.021, 1.023], "nearest_contacts_Å": "N···Si 2.02, H···O 2.10, N···O 2.42, H···O 2.47, N···O 2.55, N···O 2.62", "gas's_Bader_charge": 0.06, "from_its_centre_to_the_untouched_film's_nearest_atom_Å": 2.22, "film's_largest_move_Å": "Si 0.29", "film's_strain_energy_eV": 1.19, "film's_bonds_changed": "none", "gas's_atoms_from_its_centre_Å": "N -0.05 -0.03 -0.03; H -0.11 -0.26 0.96; H 0.87 -0.33 -0.36; H -0.08 0.99 -0.14", "film's_atoms_within_4_Å_of_that_centre": "Si -1.50 -0.89 -1.15; O -0.59 -0.20 -2.38; O -1.32 -2.23 -0.14; O -2.63 0.12 -0.45; O -0.99 -1.58 2.33; O 2.39 2.14 0.62; O 2.63 -0.10 1.96; Si -2.00 -2.38 1.32; O 0.07 3.34 0.58; O -1.27 2.30 -2.46; Si -0.97 1.00 -3.39; Si 3.41 0.97 1.07; O -2.47 -1.71 -2.27; O 3.83 0.21 -0.28; O 0.88 -0.35 3.77; Si -0.66 -0.84 3.73; Si -3.88 -0.31 0.49"}}, "cell 4": {"energy_above_the_free_gas_eV": {"r²SCAN+rVV10": -0.81, "rev-vdW-DF2": -0.84, "PBE0-D3(BJ)": -0.81, "r²SCAN": -0.63}, "r²SCAN+rVV10": {"zero-point_energy_above_the_free_gas's_eV": 0.16, "gas's_wavenumbers_per_cm": [180, 190, 230, 370, 750, 770, 1300, 1620, 1630, 3420, 3520, 3550], "gas's_bonds_Å": [1.02, 1.021, 1.023], "nearest_contacts_Å": "N···Si 2.02, N···O 2.46, N···O 2.47, H···O 2.56, N···O 2.56, H···O 3.26", "gas's_Bader_charge": 0.08, "from_its_centre_to_the_untouched_film's_nearest_atom_Å": 2.48, "film's_largest_move_Å": "Si 0.43", "film's_strain_energy_eV": 1.1, "film's_bonds_changed": "none", "gas's_atoms_from_its_centre_Å": "N 0.02 0.06 -0.01; H 0.22 -0.58 -0.79; H 0.49 -0.32 0.81; H -0.98 0.05 0.16", "film's_atoms_within_4_Å_of_that_centre": "Si 0.66 1.92 -0.44; O 2.14 1.15 -0.64; O -0.22 2.32 0.94; O -0.32 1.93 -1.74; O 1.49 -2.07 2.38; O 1.36 3.47 -0.63; Si 3.33 1.30 -1.73"}}, "cell 5": {"energy_above_the_free_gas_eV": {"r²SCAN+rVV10": -0.75, "rev-vdW-DF2": -0.74, "PBE0-D3(BJ)": -0.72, "r²SCAN": -0.52}, "r²SCAN+rVV10": {"zero-point_energy_above_the_free_gas's_eV": 0.16, "gas's_wavenumbers_per_cm": [190, 230, 250, 370, 740, 790, 1300, 1620, 1630, 3400, 3500, 3510], "gas's_bonds_Å": [1.023, 1.023, 1.023], "nearest_contacts_Å": "N···Si 2.03, H···O 2.17, H···O 2.37, N···O 2.47, N···O 2.48, N···O 2.57", "gas's_Bader_charge": 0.07, "from_its_centre_to_the_untouched_film's_nearest_atom_Å": 2.48, "film's_largest_move_Å": "Si 0.46", "film's_strain_energy_eV": 1.17, "film's_bonds_changed": "none", "gas's_atoms_from_its_centre_Å": "N -0.05 0.03 -0.03; H 0.47 0.60 0.65; H -0.41 -0.77 0.49; H 0.61 -0.30 -0.74", "film's_atoms_within_4_Å_of_that_centre": "Si -1.49 1.19 -0.87; O -2.16 1.12 0.65; O -0.24 2.22 -1.18; O -1.67 0.02 -2.03; O -0.91 -1.88 2.29; O 0.75 0.07 -3.08; O 1.48 -1.33 2.77; Si -0.84 0.00 -3.41; O 2.75 1.05 1.99; O -2.68 2.25 -1.53; O -3.26 -1.78 1.03; Si 2.85 -0.45 2.67; Si -2.24 -2.70 1.88"}}}, "run_times": ["r²SCAN+rVV10 relaxation and vibrations of the free gas, in VASP (4 atoms): 650 s on 16 vCPUs (Intel Xeon).", "single points in r²SCAN+rVV10, then rev-vdW-DF2, then r²SCAN, then PBE0-D3(BJ), in VASP, 16 runs (4 to 112 atoms): 165 to 2,327 s each on 16 vCPUs (AMD EPYC, Intel Xeon).", "r²SCAN+rVV10 relaxation of the film alone, in VASP, 11 runs (108 atoms): 171 to 3,016 s each on 16 vCPUs (AMD EPYC, Intel Xeon).", "the search for sites and paths with the learned potential PET-MAD-S 1.6, 5 runs (112 atoms): 4,465 to 11,516 s each on 16 vCPUs (AMD EPYC).", "r²SCAN+rVV10 relaxation of the gas at a site, in VASP, 20 runs (112 atoms): 165 to 421 s each on 16 vCPUs (AMD EPYC, Intel Xeon).", "r²SCAN+rVV10 search for the saddle at a top, in VASP, 22 runs (112 atoms): 363 to 1,709 s each on 16 vCPUs (AMD EPYC, Intel Xeon).", "r²SCAN+rVV10 relaxations from both sides of the highest top, in VASP, 5 runs (112 atoms): 1,152 to 1,931 s each on 16 vCPUs (AMD EPYC).", "single points in r²SCAN+rVV10, in VASP, 10 runs (108 atoms): 209 to 507 s each on 16 vCPUs (AMD EPYC, Intel Xeon).", "r²SCAN+rVV10 vibrations of the gas in the held film, in VASP, 10 runs (112 atoms): 995 to 5,457 s each on 16 vCPUs (AMD EPYC, Intel Xeon)."]}